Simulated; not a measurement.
{"formula": "NaMnZr2F11", "space_group": "C2/m", "property": "band gap", "method": {"name": "HSE06, without phonons or spin–orbit coupling", "program": "dft", "known_error": "We have no test on such salts of divalent manganese, and in our tests on ten ionic halides without moments, to which it gave 4 to 6 eV, HSE06 was 1.1 to 2.6 eV narrower than the measured band gap."}, "notes": ["Whether the gap is direct is judged in the zone of the magnetic cell, which is twice as large as the crystal's primitive cell and folds its bands.", "Excitations within a partly filled d shell can absorb light far below this gap.", "The remaining notes are on the crystal's structure and ground state.", "r²SCAN+U can choose the wrong magnetic order, or give one to a crystal that really has none."], "caution": "The crystal's structure or ground state is in some doubt; see the notes after the results.", "values": {"band_gap_eV": 5.58, "gap_type": "direct", "least_direct_gap_eV": 5.58, "sizes_of_the_largest_moments_within_atomic_spheres_μB": {"Mn": 4.29}}, "structure": {"cell": {"a": 9.239, "b": 6.816, "c": 7.831, "beta": 116.27}, "sites": [["Na", "2a", 0, 0, 0], ["Mn", "2c", 0, 0, 0.5], ["Zr", "4i", 0.4983, 0, 0.7676], ["F", "2d", 0, 0.5, 0.5], ["F", "4g", 0, 0.3302, 0], ["F", "4i", 0.2544, 0, 0.6506], ["F", "4i", 0.2654, 0, 0.1063], ["F", "8j", 0.0118, 0.209, 0.3057]], "relaxed_in": "r²SCAN+U (U = 1.7 eV on Mn)", "starting_structure": "a measured one from the Crystallography Open Database"}, "ground_state": {"method": "r²SCAN+U", "program": "dft", "energy_above_hull_meV_per_atom": 1, "band_gap_eV": 4.37, "magnetic_order": "antiferromagnetic", "kind_of_order_is_decided_in_this_method": false}, "notes_on_the_results": {"notes": ["The remaining notes are on the crystal's structure and ground state.", "The magnetic order is undecided, since the lowest states are too close to rank with confidence.", "The gap depends on the order: in r²SCAN+U and on the same k-points, another state, with a net moment of 5.0 μB per formula unit, has a gap that is 0.13 eV narrower."]}, "run_times": {"this_property": ["HSE06 single point with band energies (30 atoms, 12 k-points, bands at 9 k-points, spin-polarised): 86 s on 16 vCPUs (AMD EPYC)."]}}